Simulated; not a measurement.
{"formula": "TlCoUS3", "space_group": "Cmcm", "property": "band gap", "method": {"name": "HSE06, without phonons or spin–orbit coupling", "program": "dft", "known_error": "We have no test on such magnets, and in our tests on four magnetic dioxides of actinides HSE06 missed the measured gap by 0.3 eV on average."}, "notes": ["The least direct gap is taken within one spin.", "Spin–orbit coupling, which is left out, may narrow this gap.", "In our tests on 202 insulators with thallium, it took 0.15 eV off the gap in the median, and up to 1.0.", "HSE06's band edges were sought on its k-mesh, at points where the ground state's bands lie at or near their edges, and where its own levels pointed to a narrower gap. So a place that symmetry doesn't fix is usually taken from those bands, and is only rough.", "HSE06 can open a false gap in a magnetic chalcogenide, pnictide or intermetallic compound of V, Cr, Fe, Co or Ni that is really a metal, or make a real gap far too wide: in one of our tests three times the measured one.", "HSE06 with spin–orbit coupling isn't set up here for magnets.", "Coordinates of k are in the reciprocal axes of the conventional cell.", "The remaining notes are on the crystal's structure and ground state.", "A partly filled 5f shell has several states in r²SCAN, and a calculation can end in one that is up to 0.1 eV per atom above the lowest, with another gap and another ranking of the magnetic orders.", "The ground state's moments on uranium are the spins alone, without the orbital moments that spin–orbit coupling brings. The real moments on uranium, and their order, may be quite different, or they may vanish.", "r²SCAN puts the filled 5f levels of uranium too high and the empty ones too low, which can close a gap, and then makes its magnetic order unreliable.", "Without a U, r²SCAN can turn an insulating sulfide or selenide with moments into a metal, as r²SCAN did GaV₄S₈ in our tests, though most such metals had no gap in HSE06 either.", "r²SCAN can give a metal moments that are too large, or that the real one lacks, and can choose the wrong order."], "caution": "The crystal's structure or ground state is in some doubt; see the notes after the results.", "structure": {"cell": {"a": 3.913, "b": 14.18, "c": 10.363}, "sites": [["Tl", "4c", 0, 0.2612, 0.25], ["Co", "4c", 0, 0.5428, 0.25], ["U", "4a", 0, 0, 0], ["S", "4c", 0, 0.9448, 0.25], ["S", "8f", 0, 0.3748, 0.5626]], "relaxed_in": "r²SCAN", "starting_structure": "a calculated one from the Open Quantum Materials Database"}, "values": {"band_gap_eV": 1.76, "gap_type": "indirect", "valence_top_at": "Γ", "conduction_bottom_at": "near k = (0.33, 1, 0)", "least_direct_gap_eV": 1.95, "least_direct_gap_at": "Γ", "band_gap_with_spin_orbit_eV": null}, "ground_state": {"method": "r²SCAN", "program": "dft", "energy_above_hull_meV_per_atom": 0, "band_gap_eV": 0.0, "band_gap_with_spin_orbit_eV": 0.0, "magnetic_order": "ferrimagnetic", "kind_of_order_is_decided_in_this_method": false}, "notes_on_the_results": {"notes": ["Both edges belong to the spin of the negative moments.", "The structure was relaxed as a metal's, since r²SCAN leaves it no gap.", "The remaining notes are on the crystal's structure and ground state.", "Against the structure on which the magnetic orders were first compared, the lowest one's relaxation shifts atoms by up to 0.06 Å.", "Spin–orbit coupling takes the ground state's density of states at the Fermi level from 0.26 to 0.54 per eV per atom. So large a change may come from a sharp peak, and is then unreliable."]}, "run_times": {"this_property": ["HSE06 single point with band energies, 2 runs (12 atoms, 81 k-points, spin-polarised): 24 min (bands at 1 k-point) and 58 min (bands at 11 k-points) on 16 vCPUs.", "PBEsol+U single point, 5 runs (12 atoms, 10 k-points, spin-polarised): 12 s to 2.1 min each on 4 vCPUs, summing to 5.4 min.", "PBEsol+U search for the lowest filling of the orbitals (12 atoms, 10 k-points, spin-polarised, light settings): 3.6 min on 4 vCPUs (Intel Xeon).", "HSE06 single point with band energies, with its SCF unconverged, 2 runs (12 atoms, 81 k-points, bands at 11 k-points, spin-polarised): 1.7 to 3.9 min each on 32 vCPUs (Intel Xeon).", "Together these used 25 vCPU-hours."]}}